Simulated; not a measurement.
{"formula": "BaSrZnS3", "space_group": "Pnma", "property": "large polarons", "method": {"name": "r²SCAN+rVV10, by Fröhlich's model and Feynman's solution of it, from the band masses, the Born charges and the vibrations at Γ, with the response to a field in r²SCAN", "program": "dft", "known_error": "In our tests on six simple semiconductors and halides, the electrons' coupling lay within 20% of the value that follows from measurements in five (listed by Devreese, arXiv:cond-mat/0004497) and was half of it in CuCl (whose measured phonon we took from memory), and holes, edges of d or f bands and compounds of Pb, Bi or Po weren't tested."}, "notes": ["Masses are in electron masses, at the polar phonons' energy from each band edge, and α is the Fröhlich coupling. The model leaves out short-range forces, which can trap a carrier whatever its α.", "The remaining notes are on the crystal's structure and ground state.", "The gap in r²SCAN+rVV10 is typically 20 to 30% too narrow, by our tests."], "values": {"electron_frohlich_coupling": 1.66, "electron_polaron_binding_meV": 58, "electron_polaron_mass_m_e": 0.69, "hole_frohlich_coupling": 2.6, "hole_polaron_binding_meV": 92, "hole_polaron_mass_m_e": 2.3, "mean_longitudinal_polar_phonon_meV": 34}, "structure": {"cell": {"a": 8.599, "b": 4.082, "c": 16.962}, "sites": [["Ba", "4c", 0.2411, 0.25, 0.0429], ["Sr", "4c", 0.078, 0.25, 0.7822], ["Zn", "4c", 0.1342, 0.25, 0.3636], ["S", "4c", 0.1827, 0.25, 0.2285], ["S", "4c", 0.3788, 0.25, 0.4207], ["S", "4c", 0.4981, 0.25, 0.897]], "relaxed_in": "r²SCAN+rVV10", "starting_structure": "a calculated one from the Open Quantum Materials Database"}, "ground_state": {"method": "r²SCAN+rVV10", "program": "dft", "energy_above_hull_meV_per_atom": 8, "magnetic_order": "none"}, "notes_on_the_results": {"notes": ["ε∞ is 4.96 and ε₀ is 11.4, and 1/ε∞ − 1/ε₀, as a mean over directions, is 0.114. The longitudinal polar modes that screen most lie between 28 and 41 meV.", "Electrons, at Γ: the conductivity mass is 0.49, and α uses ⟨√m⟩² = 0.52. Summed over the polar modes, α is 1.66, and with a mean phonon of 34 meV the length √(ħ/2mω) is 14.7 Å. The polaron is bound by 57.6 meV, and its mass is 0.69. By direction and band, the masses run from about 0.30 to 0.90 or more, so one mass stands for them only roughly.", "Holes, at Γ: the conductivity mass is 1.1, and α uses ⟨√m⟩² = 1.3. Summed over the polar modes, α is 2.60, and with a mean phonon of 34 meV the length √(ħ/2mω) is 9.3 Å. The polaron is bound by 92.3 meV, and its mass is 2.3. With the band's anisotropy, the coupling adds to the polaron's mass, to first order, as α = 3.39 would in a round band. By direction and band, the masses run from about 0.33 to 5.7 or more, so one mass stands for them only roughly.", "Each band within 0.12 eV of an edge is calculated out to 0.4 Å⁻¹ from it, and interpolated smoothly between the calculated directions. The conductivity mass is from the carriers' mean squared speed in those bands, by Boltzmann's weights. Their kT is set to two fifths of the phonons' energy, so that a parabolic band's current would be carried at that energy.", "For the coupling and the range of masses, a band is taken as a parabola in each direction, which understates α and the polaron's mass where it flattens further out. Where it doesn't reach the phonons' energy, the parabola is fitted where it comes nearest to that, and is rough. In the coupling, a split-off band counts by its Boltzmann factor at 300 K, or is left out if it's over 0.04 eV away and flat in some direction. A polaron's mass is the conductivity mass times the factor that Feynman's whole solution gives for the ellipsoid that best fits its band."]}, "run_times": {"this_property": ["r²SCAN+rVV10 finite-difference Γ-point phonons with their ground state (24 atoms, 30 k-points): 5.1 min on 16 vCPUs (Intel Xeon).", "r²SCAN DFPT permittivity and Born charges with their ground state (24 atoms, 30 k-points, further k-points of its own for the field's response): 57 s on 16 vCPUs (AMD EPYC).", "r²SCAN+rVV10 single point with band energies (24 atoms, 16 k-points, bands at 56 k-points): 25 s on 16 vCPUs (Intel Xeon).", "r²SCAN+rVV10 single point with band energies (24 atoms, 16 k-points, bands at 169 k-points): 77 s on 16 vCPUs (Intel Xeon).", "Together these used 2.1 vCPU-hours."]}}